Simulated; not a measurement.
{"formula": "Fe2Pt8Cu", "space_group": "C2/m", "property": "magnetic ground state among collinear orders", "method": {"name": "r²SCAN", "program": "dft", "known_error": "On metals of V to Ni other than oxides and halides in our tests, it told rightly whether a magnet has a net moment or is an antiferromagnet in 82 of 96, made strong magnets' net moments 14% too large on average, and gave moments to 13 of 22 that have no magnetic order. Its competing phases and elements may have used any of our builds. Put on one zero, their energies agreed within 0.13 meV per atom in nine of ten, but about one magnetic run in fifty ended in another state."}, "notes": ["The moments are spins alone, and a site's is that within a sphere whose radius is about 0.4 of its atom's shortest bond.", "A label such as Pt1 counts that element's sites, in the structure's order.", "The values with spin–orbit coupling rest on a further run, with no atom moved and the spins started along c. All the others leave it out.", "Moments that are too large can reverse the polarisation's sign, as they do in iron.", "r²SCAN puts the magnetic metals Cr, Fe and Co too low in energy beside many of their compounds, so one that has been made can seem unstable, most of all where that element is among its competing phases.", "In our tests r²SCAN made most magnetic metals' net moments too large, a few by over half. A weak moment can be several times too large, and even a large one may not be real."], "caution": "Some of these results are doubtful; see the notes after them.", "values": {"magnetic_order": "ferromagnetic", "kind_of_order_is_decided_in_this_method": true, "net_moment_μB_per_formula_unit": 9.1, "magnetisation_T": 0.66, "site_moments_μB": {"Fe": 3.46, "Pt1": 0.36, "Pt2": 0.27, "Pt3": 0.33, "Pt4": 0.25, "Cu": 0.05}, "spin_polarisation_at_fermi_level_percent": -25, "with_spin_orbit": {"sizes_of_spin_moments_μB": {"Fe": 3.43, "Pt": {"from": 0.21, "to": 0.32}}, "net_spin_moment_μB_per_formula_unit": 8.77}, "without_it_on_the_same_k_points": {"sizes_of_spin_moments_μB": {"Fe": 3.45, "Pt": {"from": 0.23, "to": 0.35}}, "net_spin_moment_μB_per_formula_unit": 8.95}, "list_of_orders": [{"order": "parallel spins", "energy_meV_per_magnetic_atom": 0}, {"order": "spins opposed in none of the Fe–Fe pairs at 2.88 Å, none at 4.63 Å and all at 6.03 Å", "energy_meV_per_magnetic_atom": 13.2}, {"order": "spins opposed in none of the Fe–Fe pairs at 2.88 Å, half at 4.63 Å and all at 6.03 Å", "energy_meV_per_magnetic_atom": 24}, {"order": "spins opposed in none of the Fe–Fe pairs at 2.88 Å, all at 4.63 Å and none at 6.03 Å", "energy_meV_per_magnetic_atom": 30}, {"order": "spins opposed in all of the Fe–Fe pairs at 2.88 Å, none at 4.63 Å and all at 6.03 Å", "energy_meV_per_magnetic_atom": 71}]}, "structure": {"cell": {"a": 13.849, "b": 3.902, "c": 6.175, "beta": 106.06}, "sites": [["Fe", "4i", 0.2736, 0, 0.3509], ["Pt", "4i", 0.0987, 0, 0.4594], ["Pt", "4i", 0.1803, 0, 0.9171], ["Pt", "4i", 0.358, 0, 0.8014], ["Pt", "4i", 0.4538, 0, 0.2714], ["Cu", "2a", 0, 0, 0]], "relaxed_in": "r²SCAN", "starting_structure": "a calculated one from the Alexandria database"}, "ground_state": {"method": "r²SCAN", "program": "dft", "energy_above_hull_meV_per_atom": 48}, "notes_on_the_results": {"notes": ["By their coarse meshes of k-points, the list's energies can be several meV off.", "The polarisation is averaged over about 0.1 eV, and is negative since it favours the minority spin.", "This is the lowest state found from 15 collinear starts. The list's distances and energies, per Fe, are from rougher runs with fewer k-points, on the structure relaxed from parallel spins. With the two compared states relaxed and with the full k-points, the best other state lies 11.2 meV per Fe higher. The list leaves out further states, from +44 up."]}}